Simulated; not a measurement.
{"series": "Si2H6* + Cl* → SiH3SiH2* + HCl* on NiSi₂(111)", "what_changes": "the layer that covers the face", "about": "These values are gathered from the members' own records, and the series may have further members that aren't given here. A pair of members is compared in the methods that have both. The methods disagree on it if two put it in opposite orders, each by more than any stated margin, and it's otherwise too close to tell if one is within that margin. Signs are counted likewise. A percentage is null where the mean size is within the margin. Agreement between methods doesn't show that they're right.", "quantities": [{"quantity": "the top above the reactants, in eV", "methods_and_checks": ["Plane-wave PAW DFT. rev-vdW-DF2 made the structures and vibrations, from starts that learned potentials proposed, and r²SCAN+rVV10, optB88-vdW and RPBE are single points on those structures. optB88-vdW is close kin to rev-vdW-DF2, so their agreement shows little. RPBE has no dispersion, so it binds large fragments too weakly, to the slab and to each other. A star marks what is adsorbed. Energies are electronic, with no zero-point energy unless they say so. PET-MAD ran with D3 dispersion. A covered cell keeps its whole layer, and no barrier to getting through that is counted. Against 15 barriers of small molecules on Ru, Rh, Ir and NiAl, derived from measurements (three are those of functionals that match molecular beams, one of them RPBE), the mean absolute error was 0.41 eV (46% of the mean size) in rev-vdW-DF2, 0.50 (55%) in r²SCAN+rVV10, 0.35 (39%) in optB88-vdW and 0.16 (18%) in RPBE. On average rev-vdW-DF2 put the 7 from the gas 0.56 eV (77%) too low, the 5 splittings on the surface 0.29 eV (31%) too low and the 3 recombinations 0.28 eV (22%) too high. In rev-vdW-DF2, 29 differences between them of over 0.2 eV (0.87 on average) were 58% off, and 86% had the right sign. So rev-vdW-DF2 missed our pass mark (0.2 eV and 25%, with differences under 50% off and 85% right in sign). RPBE met it. Trends between faces are barely tested. No measured case had a halogen, a precursor or a large ligand, or was on Mo or a silicide. That check is of clean faces. Among spectators only two values were checked, water's binding among O on Ru and CO's barrier to burning among O on Rh (with 0.44 of a layer, against the measured 0.5), and the mean absolute error was 0.18 eV (20% of the mean size) in rev-vdW-DF2, 0.33 (37%) in r²SCAN+rVV10, 0.18 (21%) in optB88-vdW and 0.27 (30%) in RPBE. These are too few for a pass."], "members": [{"member": "none", "rev-vdW-DF2": 1.39, "r²SCAN+rVV10": 1.47, "optB88-vdW": 1.5, "RPBE": 1.54}, {"member": "Cl*, 10 in the cell, or 8.7 a nm²", "note": "Its own record lists doubts. ", "rev-vdW-DF2": 2.61, "r²SCAN+rVV10": 2.91, "optB88-vdW": 2.72, "RPBE": 3.59}], "agreement": {"margin": 0.05, "all methods but RPBE": {"on_each_member's_sign": {"agree": 2, "disagree": 0}, "on_each_pair's_order": {"agree": 1, "disagree": 0}}, "all methods": {"on_each_member's_sign": {"agree": 2, "disagree": 0}, "on_each_pair's_order": {"agree": 1, "disagree": 0}}, "r²SCAN+rVV10 against rev-vdW-DF2": {"on_each_member's_sign": {"agree": 2, "disagree": 0}, "on_each_pair's_order": {"agree": 1, "disagree": 0}, "mean_difference": 0.19, "mean_absolute_difference_as_percent_of_the_mean_size": 9.5, "mean_absolute_difference_in_changes_between_members_as_percent_of_their_mean_size": 18.0}, "optB88-vdW against rev-vdW-DF2": {"on_each_member's_sign": {"agree": 2, "disagree": 0}, "on_each_pair's_order": {"agree": 1, "disagree": 0}, "mean_difference": 0.11, "mean_absolute_difference_as_percent_of_the_mean_size": 5.5, "mean_absolute_difference_in_changes_between_members_as_percent_of_their_mean_size": 0.0}, "RPBE against rev-vdW-DF2": {"on_each_member's_sign": {"agree": 2, "disagree": 0}, "on_each_pair's_order": {"agree": 1, "disagree": 0}, "mean_difference": 0.565, "mean_absolute_difference_as_percent_of_the_mean_size": 28.3, "mean_absolute_difference_in_changes_between_members_as_percent_of_their_mean_size": 68.0}}}]}